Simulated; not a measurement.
{"formula": "La6Al2SiS14", "space_group": "P3", "property": "second-order optical susceptibility", "method": {"name": "r²SCAN perturbation theory to third order, for the electrons at low frequency with the ions held", "program": "The DFT code, with our own scripts for the figures over directions", "known_error": "In our tests on 17 crystals with gaps over 1.5 eV in r²SCAN, a main entry was typically 15% from the one measured with infrared light and at worst 3 times it, in NaNO₂, and small entries were far rougher."}, "notes": ["The response has local fields but no excitons, and keeps r²SCAN's own gap, which is about 2.4 eV on its k-mesh, though a mesh can miss the band edges.", "d is half of χ⁽²⁾, in Voigt's notation with x along a and z along c. Symmetry, and Kleinman's at low frequency, gives the entries that aren't listed, and all change sign in the inverted crystal.", "A powder's d is Kurtz and Perry's root mean square over orientations, which ignores phase matching. The largest d is a size, without its sign.", "The remaining notes are on the crystal's structure and ground state.", "The gap in r²SCAN is typically 20 to 30% too narrow, by our tests."], "values": {"powder_d_pm_per_V": 2.16, "largest_d_with_pump_and_harmonic_polarised_alike_pm_per_V": 3.27, "light_polarised_for_that_d": "at θ = 72° from z and φ = −9° from x", "d_pm_per_V": {"d11": 2.31, "d33": -1.34, "d31": 1.27, "d22": 1.19}, "refractive_indices_for_light_polarised": {"across c": 2.501, "along c": 2.448}, "miller_ratio_pm_per_V": 0.016}, "structure": {"cell": {"a": 10.287, "c": 5.895}, "sites": [["La", "3d", 0.1009, 0.2999, 0], ["La", "3d", 0.46, 0.4311, 0.5121], ["Al", "1a", 0, 0, 0.5855], ["Al", "1b", "1/3", "2/3", 0.7407], ["Si", "1c", "2/3", "1/3", 0.0915], ["S", "1a", 0, 0, 0.2122], ["S", "1c", "2/3", "1/3", 0.7348], ["S", "3d", 0.1032, 0.5817, 0.9683], ["S", "3d", 0.1818, 0.4349, 0.5103], ["S", "3d", 0.2312, 0.1468, 0.73], ["S", "3d", 0.4487, 0.1903, 0.2288]], "relaxed_in": "r²SCAN", "starting_structure": "a guess, made by putting other elements into another crystal's structure, and relaxing or resizing it with learned potentials"}, "ground_state": {"method": "r²SCAN", "program": "dft", "energy_above_hull_meV_per_atom": 0, "magnetic_order": "none"}, "notes_on_the_results": {"notes": ["Miller's ratio is the powder's d over the cube of the mean linear susceptibility. The run bounds its own numerical error at 0.02 pm/V in an entry of d."]}, "run_times": {"this_property": ["r²SCAN DFPT Raman tensors and χ⁽²⁾ with their ground state (23 atoms, 36 k-points, further k-points of its own for the field's response): 3.0 min on 16 vCPUs (AMD EPYC)."]}}